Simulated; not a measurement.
{"material": "amorphous SiO₂/largely crystalline HfO₂ with an oxide layer of 75% Li and 25% Na", "family": "dipole layers between amorphous silica and largely crystalline hafnia", "design": {"dopant": "Li", "codopant": "Na", "share": 25}, "added_cations_1e14_per_cm2": {"Li": 5.44, "Na": 1.81}, "method": "Learned potentials made this structure. NEP89 quenched the two films, and PET-MAD relaxed them, and then, with every mass set to 25 u, melted the middle of the stack at 5000 K, held it at 3200 K for 4.5 ps, cooled it to 1400 K in 9 ps and then to 100 K, and relaxed it. r²SCAN at 500 eV (PAW, Γ point, dipole correction) then relaxed it for up to 12 steps, towards 0.12 eV/Å. Atoms tagged 0 stayed where the potentials put them, and those tagged 2 moved as one body. The undoped stacks' and crystalline oxides' values were calculated beforehand in the DFT code, with the same PAW files. A threshold shift is the vacuum step of a blank, which is the same stack with a layer of HfO₂, less this stack's.", "check_against_measurements": "This method missed its check: for six elements, differences between mean shifts were 0.32 V off, where 0.25 was allowed and predicting no change gives 0.44. That supports a large change's direction, and not its size. The other quantities are unchecked. No measured shift was compared for Li. No measured shift was compared for Na.", "limits": "There is no silicon channel, gate metal or fixed charge, and the layer was put at the interface by hand. The potentials have no explicit long-range electrostatics. PET-MAD's energies favour large dipoles more than r²SCAN's do, so it probably exaggerates differences between layers. The slab's free faces can set its gap. The melt's height is fixed by an assumed volume for each oxide, which the added thickness mostly repeats.", "note": "This is one small glass. Its step scatters from glass to glass by 0.6 to 1.2 V, depending on the layer, so only the mean of many is a prediction. A state's shares are as the DFT code divides it among the atoms, and another division would give other shares.", "zero_of_the_shifts": "The blank only adds HfO₂ to HfO₂, which should shift nothing, yet its vacuum step lies 0.26 ± 0.05 V from that of the stack with no layer, for an unknown cause. So the zero of these shifts is unsure by about that much, and those from the blank were mostly more negative than the measured ones.", "threshold_shift_of_all_cells_V": {"mean": -1.028, "standard_error": 0.078, "cells": 127, "mean_from_the_stack_with_no_layer": -0.762}, "r2SCAN": {"vacuum_step_hafnia_less_silica_eV": -0.28, "slab_gap_eV": 3.993, "highest_filled_state_shares": {"O": 0.93, "Si": 0.04, "Hf": 0.01, "Li": 0.01, "Na": 0.0}, "lowest_empty_state_shares": {"O": 0.38, "Si": 0.0, "Hf": 0.62, "Li": 0.0, "Na": 0.0}, "threshold_shift_V": -1.347, "largest_force_left_eV_per_angstrom": 0.191, "dopants": {"Li": {"effective_coordination_number": 2.79, "oxygen_bond_angstrom": 1.93, "share_of_its_oxygens_on_Si": 0.76, "share_of_its_oxygens_on_Hf": 0.41}, "Na": {"effective_coordination_number": 3.58, "oxygen_bond_angstrom": 2.465, "share_of_its_oxygens_on_Si": 0.67, "share_of_its_oxygens_on_Hf": 0.67}}, "Si_O_Si_bridges": 41, "oxygens_on_one_Si": 15, "O_O_bonds": 0}, "structure_from_the_learned_potentials": {"cell_angstrom": [10.5, 10.5, 28.0], "elements": "O O O Si O Si Si Si O O O O O O Si O Si Si O O O O O O Si O Si O O Si Si Si O Si O O O Si Si O O O O O O O O Si O O O Si O Si O O O O O O Si O Si O Si O Si O Si O Si O O O O O O O Hf O O O O O O Hf Hf Hf O Hf O Hf O O Hf O O O O O O O O O O Hf O O Hf O O O O Hf O Hf Hf O O O O Hf O Hf O O Hf O O O Hf Hf O O Hf Hf Hf Hf O Hf Hf O O Hf O Li Li Li O Li Li Li Na Na O O", "tags": "101000111111111001111000110001010101111100111011101011100000001001110000112112112122122211111222121211211222112211112222212112211111212222212221111111111111", "positions_angstrom": [[4.108, 7.537, 10.971], [4.009, 0.845, 5.966], [9.266, 4.991, 11.762], [4.506, 9.771, 6.081], [3.148, 3.468, 6.433], [2.521, 4.906, 7.03], [3.386, 4.765, 9.946], [8.94, 3.009, 9.477], [2.869, 0.734, 10.49], [9.391, 8.695, 10.401], [8.104, 6.592, 13.427], [8.908, 2.595, 12.763], [2.312, 5.629, 10.779], [6.48, 2.035, 13.432], [5.022, 6.048, 15.501], [4.399, 2.02, 8.326], [7.486, 9.611, 6.272], [3.857, 1.803, 9.887], [3.575, 5.827, 14.798], [0.953, 3.296, 12.685], [5.242, 10.378, 12.496], [7.993, 0.663, 6.131], [10.472, 0.589, 6.516], [8.596, 8.468, 5.858], [6.009, 0.396, 11.153], [6.86, 6.559, 11.208], [9.773, 7.464, 6.414], [3.448, 8.718, 5.37], [9.188, 4.302, 8.543], [10.056, 3.536, 12.023], [3.411, 1.947, 7.029], [5.832, 0.586, 13.877], [0.634, 7.739, 5.525], [9.317, 6.51, 14.541], [2.069, 1.305, 7.687], [9.91, 0.404, 15.077], [8.25, 9.928, 16.954], [7.383, 2.64, 12.077], [10.483, 9.411, 15.369], [7.656, 3.088, 10.423], [2.666, 6.396, 6.322], [0.243, 10.16, 8.911], [7.52, 0.876, 11.489], [3.089, 3.224, 10.24], [2.289, 7.571, 12.697], [9.349, 5.873, 6.341], [6.03, 9.719, 10.056], [2.476, 7.2, 11.172], [1.488, 8.002, 10.104], [8.902, 1.745, 8.409], [5.294, 1.754, 10.668], [9.834, 4.478, 7.055], [4.909, 5.131, 10.359], [7.765, 5.532, 12.229], [10.225, 2.842, 10.481], [1.863, 9.152, 7.21], [10.144, 7.732, 7.991], [6.03, 9.548, 5.5], [9.42, 3.087, 6.25], [0.948, 4.583, 7.204], [9.185, 1.55, 6.809], [3.348, 5.159, 8.387], [5.379, 6.662, 10.447], [7.209, 9.273, 7.835], [2.166, 7.961, 6.096], [6.887, 4.216, 12.47], [0.101, 8.551, 9.392], [7.058, 10.161, 14.374], [1.078, 0.036, 7.571], [4.611, 9.432, 7.679], [5.838, 8.989, 8.633], [5.655, 7.423, 9.022], [0.267, 6.221, 13.971], [0.798, 5.657, 16.669], [1.55, 4.393, 22.578], [2.49, 7.545, 16.625], [4.627, 0.781, 14.916], [3.989, 0.884, 22.628], [9.658, 0.983, 17.264], [5.694, 4.274, 19.013], [1.585, 2.646, 20.621], [0.478, 2.698, 16.901], [1.549, 0.893, 22.574], [6.801, 7.887, 22.579], [1.27, 8.937, 14.582], [5.426, 4.387, 21.105], [0.178, 4.389, 21.102], [8.094, 6.136, 22.202], [0.288, 4.426, 18.949], [7.105, 2.782, 18.426], [5.743, 7.994, 19.004], [1.74, 6.238, 18.363], [9.285, 8.157, 15.105], [3.991, 4.386, 22.629], [5.426, 0.885, 21.106], [9.239, 0.889, 22.63], [3.162, 2.265, 17.293], [1.587, 9.637, 20.62], [7.528, 7.376, 17.267], [9.242, 4.388, 22.628], [5.37, 7.686, 15.365], [8.095, 4.673, 18.329], [9.558, 2.64, 20.812], [3.283, 10.03, 17.586], [0.344, 9.646, 16.95], [8.093, 9.636, 22.204], [9.563, 9.641, 20.815], [4.31, 2.636, 20.815], [7.02, 9.874, 18.568], [5.894, 2.556, 16.87], [6.836, 6.138, 20.619], [9.561, 6.138, 20.809], [3.015, 7.837, 18.988], [1.946, 6.977, 14.682], [6.129, 5.013, 15.21], [9.723, 4.408, 17.099], [8.092, 2.638, 22.205], [4.311, 9.635, 20.812], [6.837, 9.632, 20.621], [6.801, 4.39, 22.575], [1.551, 7.886, 22.572], [4.608, 1.022, 16.929], [1.587, 6.134, 20.616], [7.21, 8.615, 15.735], [0.414, 7.802, 18.987], [4.311, 6.135, 20.812], [0.175, 0.891, 21.105], [5.669, 0.878, 18.891], [0.625, 0.864, 18.874], [2.827, 4.568, 18.564], [1.598, 9.393, 18.537], [1.742, 2.906, 18.508], [9.243, 7.886, 22.625], [8.277, 1.026, 18.833], [0.178, 7.887, 21.1], [5.429, 7.885, 21.105], [2.842, 6.135, 22.201], [2.841, 2.637, 22.203], [3.991, 7.885, 22.629], [6.606, 6.077, 18.467], [2.842, 9.634, 22.203], [6.835, 2.636, 20.622], [6.798, 0.886, 22.575], [4.255, 8.183, 17.432], [5.765, 9.638, 16.943], [4.377, 4.071, 17.636], [8.61, 0.868, 13.834], [6.66, 3.343, 15.173], [8.885, 5.397, 15.589], [8.996, 0.058, 10.154], [1.633, 2.284, 11.117], [7.907, 7.836, 10.345], [1.352, 2.627, 14.759], [2.943, 9.848, 12.397], [8.518, 2.641, 16.84], [4.869, 6.112, 17.22]]}, "structure_after_r2SCAN": {"cell_angstrom": [10.5, 10.5, 28.0], "elements": "O O O Si O Si Si Si O O O O O O Si O Si Si O O O O O O Si O Si O O Si Si Si O Si O O O Si Si O O O O O O O O Si O O O Si O Si O O O O O O Si O Si O Si O Si O Si O Si O O O O O O O Hf O O O O O O Hf Hf Hf O Hf O Hf O O Hf O O O O O O O O O O Hf O O Hf O O O O Hf O Hf Hf O O O O Hf O Hf O O Hf O O O Hf Hf O O Hf Hf Hf Hf O Hf Hf O O Hf O Li Li Li O Li Li Li Na Na O O", "tags": "101000111111111001111000110001010101111100111011101011100000001001110000112112112122122211111222121211211222112211112222212112211111212222212221111111111111", "positions_angstrom": [[4.12, 7.578, 10.977], [4.009, 0.845, 5.966], [9.207, 5.072, 11.717], [4.506, 9.771, 6.081], [3.148, 3.468, 6.433], [2.521, 4.906, 7.03], [3.366, 4.818, 9.959], [8.922, 3.002, 9.473], [2.814, 0.801, 10.499], [9.34, 8.594, 10.349], [7.987, 6.748, 13.32], [8.806, 2.697, 12.734], [2.311, 5.704, 10.789], [6.316, 2.167, 13.321], [4.817, 6.253, 15.395], [4.399, 2.02, 8.326], [7.486, 9.611, 6.272], [3.812, 1.854, 9.885], [3.334, 5.937, 14.783], [0.885, 3.461, 12.707], [5.121, 10.449, 12.448], [7.993, 0.663, 6.131], [10.472, 0.589, 6.516], [8.596, 8.468, 5.858], [5.935, 0.448, 11.128], [6.891, 6.594, 11.085], [9.773, 7.464, 6.414], [3.448, 8.718, 5.37], [9.188, 4.302, 8.543], [9.984, 3.619, 12.031], [3.411, 1.947, 7.029], [5.663, 0.733, 13.801], [0.634, 7.739, 5.525], [9.181, 6.715, 14.439], [2.069, 1.305, 7.687], [9.679, 0.572, 14.973], [8.099, 10.072, 16.872], [7.295, 2.729, 12.017], [10.313, 9.616, 15.238], [7.603, 3.117, 10.367], [2.666, 6.396, 6.322], [0.243, 10.16, 8.911], [7.446, 0.92, 11.493], [3.04, 3.279, 10.225], [2.27, 7.694, 12.679], [9.349, 5.873, 6.341], [5.958, 9.795, 10.013], [2.484, 7.284, 11.17], [1.501, 8.052, 10.076], [8.902, 1.745, 8.409], [5.248, 1.83, 10.66], [9.834, 4.478, 7.055], [4.89, 5.167, 10.37], [7.715, 5.622, 12.182], [10.178, 2.874, 10.512], [1.863, 9.152, 7.21], [10.144, 7.732, 7.991], [6.03, 9.548, 5.5], [9.42, 3.087, 6.25], [0.948, 4.583, 7.204], [9.185, 1.55, 6.809], [3.348, 5.159, 8.387], [5.376, 6.694, 10.447], [7.209, 9.273, 7.835], [2.166, 7.961, 6.096], [6.825, 4.314, 12.403], [0.096, 8.568, 9.391], [6.9, 10.354, 14.329], [1.078, 0.036, 7.571], [4.611, 9.432, 7.679], [5.838, 8.989, 8.633], [5.655, 7.423, 9.022], [0.121, 6.425, 13.844], [0.706, 5.828, 16.464], [1.354, 4.624, 22.442], [2.286, 7.812, 16.544], [4.432, 0.956, 14.8], [3.793, 1.115, 22.492], [9.492, 1.194, 17.101], [5.504, 4.48, 18.869], [1.389, 2.877, 20.486], [0.334, 2.931, 16.752], [1.353, 1.124, 22.439], [6.605, 8.118, 22.443], [1.09, 9.146, 14.425], [5.23, 4.618, 20.969], [-0.018, 4.621, 20.967], [7.898, 6.367, 22.067], [0.099, 4.667, 18.795], [6.926, 2.998, 18.28], [5.566, 8.217, 18.87], [1.557, 6.465, 18.238], [9.131, 8.342, 15.004], [3.795, 4.617, 22.493], [5.23, 1.116, 20.97], [9.043, 1.12, 22.495], [3.022, 2.529, 17.187], [1.391, 9.869, 20.485], [7.337, 7.528, 17.126], [9.046, 4.619, 22.492], [5.136, 7.897, 15.25], [7.907, 4.882, 18.184], [9.362, 2.872, 20.677], [3.128, 10.258, 17.498], [0.206, 9.86, 16.804], [7.897, 9.867, 22.068], [9.367, 9.872, 20.679], [4.114, 2.867, 20.679], [6.847, 10.112, 18.448], [5.748, 2.745, 16.7], [6.64, 6.369, 20.484], [9.365, 6.369, 20.673], [2.838, 8.052, 18.877], [1.756, 7.178, 14.651], [5.939, 5.26, 15.018], [9.554, 4.596, 16.963], [7.896, 2.869, 22.07], [4.115, 9.866, 20.677], [6.641, 9.863, 20.486], [6.605, 4.621, 22.44], [1.355, 8.118, 22.436], [4.43, 1.242, 16.818], [1.391, 6.366, 20.48], [7.034, 8.787, 15.64], [0.221, 8.027, 18.841], [4.115, 6.367, 20.676], [-0.021, 1.122, 20.969], [5.48, 1.118, 18.75], [0.446, 1.094, 18.725], [2.629, 4.798, 18.455], [1.424, 9.61, 18.404], [1.554, 3.124, 18.373], [9.047, 8.117, 22.489], [8.097, 1.256, 18.68], [-0.018, 8.118, 20.964], [5.233, 8.116, 20.97], [2.646, 6.366, 22.065], [2.645, 2.868, 22.068], [3.795, 8.116, 22.493], [6.42, 6.276, 18.353], [2.646, 9.865, 22.067], [6.639, 2.867, 20.487], [6.602, 1.118, 22.44], [4.091, 8.412, 17.333], [5.602, 9.85, 16.82], [4.158, 4.294, 17.546], [8.419, 1.048, 13.771], [6.437, 3.566, 15.015], [8.729, 5.605, 15.476], [8.825, -0.081, 10.358], [1.59, 2.378, 11.169], [8.158, 7.352, 9.891], [1.721, 3.708, 14.8], [2.756, 10.03, 12.568], [8.363, 2.861, 16.708], [4.686, 6.317, 17.104]]}, "run_times": ["melt and quench of 2 cells with the learned potential PET-MAD, 64 runs (156 atoms): 2,222 to 4,991 s each on 4 vCPUs (AMD EPYC, Intel Xeon).", "r²SCAN relaxation, 127 runs (156 atoms): 95 to 758 s each on 16 vCPUs (AMD EPYC, Intel Xeon).", "HSE06 single point, 4 runs (156 atoms): 324 to 595 s each on 16 vCPUs (AMD EPYC, Intel Xeon)."]}